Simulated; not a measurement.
{"formula": "Zn(NO3)2", "space_group": "Pa-3", "property": "orbital make-up of the electronic states", "method": {"name": "r²SCAN, with Löwdin's projections of the states", "program": "our DFT code", "known_error": "In our tests on 61 crystals, our DFT code and VASP agreed within 0.05 eV on a centre and 1 point on a share nine times in ten, but another choice of orbitals often changes a share by 10 to 60% of itself, and typically moves a centre by 0.1 eV, or by 0.3 for an early metal's d and 0.7 for a metal's p."}, "notes": ["Our DFT code projects the states on free atoms' orbitals, made orthogonal by Löwdin's method, and our own script averages over energy, so counts and shares are approximate.", "A shell's centre is the mean energy of the middle 80% of its filled states, over all its element's atoms, and its marks are the means around their 10% and 90% points. Its count includes its share of the bonds, so a formally empty shell has one too.", "What a shell has below the lowest energy that is counted, as in the 2s bands of N, O and F, is left out, so its count can be short.", "In our tests against measurement (in arXiv:1505.05245 and arXiv:2007.11150), r²SCAN put the d states of Zn and Cd 1.6 to 3.2 eV too high.", "Energies are from the valence-band top, and states are counted down to −12 eV, or −17 for Zn 3d. A shell may have gaps between its marks, so its centre is a mean and needn't be a level. Weight in a distant band can pull a mark far out, and the centre too.", "The shares of the highest filled and the lowest empty state are means over any states that are degenerate with them. Those within 0.3 eV can differ, since a flatter band nearby can outweigh that state.", "The rest of the states lies in shells that aren't named, such as most elements' outer s, or in no orbital, as between the atoms. Most metals' empty p shells aren't projected on, so their neighbours' counts and shares take in part of that weight.", "The remaining notes are on the crystal's structure and ground state.", "The gap in r²SCAN is typically 20 to 30% too narrow, by our tests."], "caution": "The crystal's structure or ground state is in some doubt; see the notes after the results.", "values": {"filled_shells": {"Zn 3d": {"electrons_per_atom": 10.0, "centre_eV": -4.39, "lower_mark_eV": -5.2, "upper_mark_eV": -3.1}, "N 2p": {"electrons_per_atom": 1.8, "centre_eV": -7.93, "lower_mark_eV": -8.5, "upper_mark_eV": -7.3}, "O 2p": {"electrons_per_atom": 4.5, "centre_eV": -3.42, "lower_mark_eV": -8.8, "upper_mark_eV": -0.7}}, "shares_within_0.3_eV_of_the_valence_band_top_percent": {"O 2p": 91, "Zn 3d": 8, "the rest": 1}, "shares_within_0.3_eV_of_the_conduction_band_bottom_percent": {"O 2p": 57, "N 2p": 39, "the rest": 4}, "shares_of_the_highest_filled_state_percent": {"O 2p": 91, "Zn 3d": 8, "the rest": 1}, "shares_of_the_lowest_empty_state_percent": {"O 2p": 56, "N 2p": 38, "the rest": 6}}, "structure": {"cell": {"a": 7.483}, "sites": [["Zn", "4a", 0, 0, 0], ["N", "8c", 0.3232, 0.3232, 0.3232], ["O", "24d", 0.0561, 0.7081, 0.3173]], "relaxed_in": "r²SCAN", "starting_structure": "a calculated one from the Materials Project"}, "ground_state": {"method": "r²SCAN", "program": "our DFT code", "energy_above_hull_meV_per_atom": 6, "magnetic_order": "none"}, "notes_on_the_results": {"notes": ["The remaining notes are on the crystal's structure and ground state.", "The crystal lies 6 meV per atom above another structure of this formula, one built by analogy with a form of CoN₂O₆, in space group R-3."]}, "run_times": {"this_property": ["Our DFT code, r²SCAN single point with density of states (36 atoms, 4×4×4 k-mesh, 8×8×8 k-mesh for the density of states): 34 s on 16 vCPUs (AMD EPYC)."]}}